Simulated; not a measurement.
{"material": "amorphous La₅₇Ta₃₇Ba₆ oxide", "family": "optical oxide films and glasses", "design": {"base": "La", "second": "Ta", "second_percent": 37, "third": "Ba", "third_percent": 6, "fourth": null, "fourth_percent": 0}, "nominal_atomic_percent": {"Ba": 2.11, "La": 20.07, "O": 64.79, "Ta": 13.03}, "method": "One cell of this glass, which learned potentials quenched from the melt and DFT then relaxed. One cell's values scatter about the glass's. Springs kept the hot anions from pairing. So fast a quench leaves more disorder than a real glass has, and the composition may really crystallise or unmix. VASP then calculated the cells in r²SCAN+rVV10 at one k-point, without spin. A cell counts as relaxed if no force is over 0.15 eV/Å. A learned potential proposes how the ions follow a strain or a field, and directions in which it slides are pinned. That can leave one cell's modulus a fifth too high. The moduli are Voigt's averages, an upper bound. Neighbours are counted within 1.32 times the cation's usual distance to its three nearest anions, and their means are over the cations. The mean bond length averages each kind of bond's median. The formation energy is from the elements' crystals and molecules, whose runs had their own cutoff and k-meshes, with no correction. The electrons' responses are plain r²SCAN's. The spectrum is of independent electrons on a finer mesh, with the empty bands raised by HSE06's shift. Tauc's line is fitted where α is 30,000 to 200,000 per cm, and no gap is given where it ends well below the cells' lowest transitions. The index is at 633 nm, from ε∞ in a finite field, with that spectrum's dispersion.", "check_against_measurements": {"summary": "Against measurements on dense films and bulk glasses of oxides and oxynitrides, this method's mean error, and its root-mean-square error in a change, were: density 1% low and 5% (45 cases); Young's modulus 18% low and 21% (29 cases); index 1% high and 3% (34 cases); dielectric constant κ 3% low and 37% (76 cases); Tauc gap 13% low and 23% (31 cases, and 1 with no value). Over amorphous materials of all sorts, they were 1% high and 2% for 50 bond lengths, and 1% high and 13% for 53 coordination numbers. No formation energy or thermal conductivity was compared.", "properties": {"density": {"bar": "met", "least_change_taken_as_resolved": "12%"}, "Young's modulus": {"bar": "missed, with an error in a change of 21% (23% among films), against a bar of 11% and 64% for predicting no change", "least_change_taken_as_resolved": "26%"}, "refractive index": {"bar": "missed, with an error in a change of 4.1% among films, against a bar of 3.5% and 19% for predicting no change", "least_change_taken_as_resolved": "7%"}, "dielectric constant κ": {"bar": "missed, with an error in a change of 37% (45% among films), against a bar of 15% and 90% for predicting no change", "least_change_taken_as_resolved": "57%"}, "Tauc gap": {"bar": "missed, with an error in a change of 23%, against a bar of 9% and 39% for predicting no change", "least_change_taken_as_resolved": "26%"}, "mean bond length": {"bar": "missed, with an error in a change of 2.7% among films, against a bar of 2% and 22% for predicting no change", "least_change_taken_as_resolved": "4%"}, "mean coordination number": {"bar": "missed, with an error in a change of 13% (15% among films), against a bar of 10% and 69% for predicting no change", "least_change_taken_as_resolved": "17%"}}}, "known_limit": "In the comparison with measurements, five of nine films with much La or Zr had a calculated κ of 1.6 to 1.8 times the measured one, though two of LaLuO₃ had a third too little. So a rise in κ that comes from adding either may not be real.", "atoms_in_the_cell": {"Ba": 2, "La": 19, "O": 63, "Ta": 13}, "density_g_per_cm3": 7.16, "youngs_modulus_gpa": 83.822, "mean_coordination": 6.853, "mean_bond_length_angstrom": 2.368, "formation_energy_ev_per_atom": -3.505, "static_dielectric_constant": 21.257, "refractive_index": 2.066, "tauc_gap_ev": 5.084, "bulk_modulus_gpa": 80.612, "shear_modulus_gpa": 31.59, "electronic_dielectric_constant": 4.134, "hse06_gap_between_levels_at_gamma_ev": 4.962, "failures": [], "structure_from_the_learned_potential": {"cubic_cell_side_angstrom": 11.399, "positions_angstrom": {"Ba": [[4.987, 4.542, 6.654], [10.249, 6.581, 10.759]], "La": [[11.068, 7.47, 6.841], [5.977, 8.409, 7.464], [3.443, 2.555, 9.614], [10.099, 3.196, 5.606], [9.453, 10.758, 5.317], [9.673, 1.905, 10.361], [6.299, 8.315, 0.623], [0.285, 10.314, 0.415], [1.579, 10.078, 4.225], [5.632, 10.712, 3.951], [3.128, 6.233, 9.285], [2.388, 2.342, 5.009], [6.573, 4.441, 10.869], [2.637, 7.483, 1.279], [7.21, 1.317, 7.256], [7.931, 6.398, 4.561], [0.406, 0.432, 7.741], [3.531, 1.082, 1.618], [4.721, 4.583, 2.583]], "O": [[2.36, 4.2, 8.435], [3.409, 0.212, 3.771], [11.004, 3.029, 1.799], [4.685, 8.59, 2.544], [0.548, 3.851, 4.349], [2.817, 5.16, 0.285], [0.438, 2.157, 9.382], [2.389, 11.356, 6.317], [2.933, 4.612, 5.036], [2.116, 2.371, 0.181], [9.064, 2.144, 3.248], [9.956, 8.798, 0.828], [7.483, 9.906, 2.327], [1.29, 8.973, 2.161], [4.13, 8.274, 10.794], [9.892, 8.363, 8.734], [7.577, 2.182, 11.334], [7.184, 3.575, 8.28], [0.832, 6.782, 4.939], [5.018, 2.228, 11.359], [7.674, 3.289, 5.511], [2.777, 10.671, 0.243], [9.599, 5.065, 3.45], [11.301, 1.093, 4.562], [3.919, 1.989, 7.089], [2.617, 3.381, 2.534], [4.332, 9.794, 8.47], [9.521, 5.648, 6.406], [0.452, 5.956, 8.462], [9.884, 3.922, 8.364], [1.621, 8.844, 9.914], [5.338, 0.974, 9.002], [6.001, 1.216, 2.638], [7.864, 0.358, 9.522], [5.624, 6.045, 0.896], [11.356, 9.84, 6.224], [6.138, 8.42, 4.983], [7.226, 3.845, 2.572], [8.068, 7.312, 2.202], [0.66, 2.87, 6.918], [4.751, 4.582, 9.515], [7.336, 0.699, 4.896], [10.175, 0.672, 0.844], [9.558, 1.151, 6.945], [2.628, 0.13, 9.022], [10.379, 10.95, 9.597], [4.318, 6.952, 7.592], [7.421, 8.955, 9.913], [1.126, 0.515, 2.212], [7.057, 6.205, 6.899], [3.224, 6.428, 3.21], [5.646, 10.828, 0.178], [5.398, 10.967, 6.397], [5.558, 5.946, 4.307], [0.95, 5.598, 2.09], [8.084, 5.917, 9.503], [8.106, 10.056, 7.326], [9.003, 4.533, 0.459], [5.201, 2.96, 4.396], [3.34, 8.655, 5.064], [10.199, 10.633, 3.014], [9.275, 8.437, 4.37], [0.388, 4.363, 10.697]], "Ta": [[3.183, 9.792, 10.054], [9.193, 3.866, 2.166], [8.814, 9.858, 9.051], [1.457, 3.999, 0.889], [1.534, 5.384, 3.987], [10.816, 1.121, 2.629], [4.572, 7.634, 4.159], [9.02, 8.914, 2.492], [8.26, 5.07, 7.885], [6.294, 0.891, 10.687], [3.903, 0.115, 7.403], [6.911, 2.348, 3.89], [0.475, 3.949, 8.584]]}}, "structure_relaxed_by_dft": {"cubic_cell_side_angstrom": 11.332, "positions_angstrom": {"Ba": [[4.955, 4.493, 6.592], [10.257, 6.58, 10.665]], "La": [[10.965, 7.432, 6.732], [5.956, 8.37, 7.404], [3.464, 2.575, 9.556], [10.019, 3.175, 5.552], [9.336, 10.673, 5.282], [9.706, 1.963, 10.387], [6.301, 8.297, 0.682], [0.296, 10.256, 0.423], [1.523, 10.035, 4.187], [5.59, 10.629, 3.943], [3.094, 6.231, 9.138], [2.398, 2.322, 4.968], [6.559, 4.459, 10.779], [2.635, 7.436, 1.208], [7.138, 1.289, 7.283], [7.843, 6.308, 4.516], [0.379, 0.437, 7.653], [3.533, 1.084, 1.612], [4.676, 4.573, 2.523]], "O": [[2.383, 4.17, 8.313], [3.399, 0.226, 3.752], [10.896, 2.98, 1.685], [4.664, 8.545, 2.555], [0.52, 3.772, 4.251], [2.747, 5.128, 0.171], [0.495, 2.135, 9.286], [2.362, 11.324, 6.26], [2.881, 4.598, 4.996], [2.099, 2.33, 0.151], [9.001, 2.151, 3.247], [9.915, 8.734, 0.821], [7.504, 9.833, 2.443], [1.3, 8.905, 2.133], [4.189, 8.224, 10.707], [9.844, 8.334, 8.666], [7.603, 2.239, 0.019], [7.142, 3.523, 8.295], [0.791, 6.737, 4.846], [5.027, 2.304, 0.01], [7.57, 3.363, 5.498], [2.816, 10.602, 0.264], [9.561, 5.03, 3.419], [11.212, 1.048, 4.559], [3.966, 1.962, 7.083], [2.567, 3.405, 2.482], [4.241, 9.667, 8.388], [9.455, 5.592, 6.331], [0.482, 5.929, 8.372], [9.84, 3.876, 8.247], [1.609, 8.655, 10.037], [5.307, 0.91, 9.049], [5.989, 1.209, 2.618], [7.857, 0.388, 9.548], [5.559, 6.032, 0.888], [11.266, 9.784, 6.181], [6.1, 8.353, 4.96], [7.156, 3.867, 2.574], [8.035, 7.24, 2.189], [0.666, 2.85, 6.826], [4.742, 4.607, 9.421], [7.279, 0.727, 4.91], [10.044, 0.604, 0.889], [9.473, 1.137, 6.908], [2.576, 0.08, 8.973], [10.367, 10.907, 9.571], [4.269, 6.908, 7.405], [7.404, 8.918, 9.928], [1.13, 0.558, 2.193], [7.006, 6.18, 6.858], [3.168, 6.4, 3.174], [5.676, 10.813, 0.325], [5.376, 10.854, 6.389], [5.489, 5.888, 4.275], [0.899, 5.565, 2.003], [8.07, 5.903, 9.419], [8.037, 10.022, 7.326], [8.956, 4.586, 0.428], [5.099, 2.909, 4.355], [3.279, 8.649, 5.057], [10.216, 10.515, 3.029], [9.266, 8.315, 4.403], [0.314, 4.287, 10.576]], "Ta": [[3.15, 9.694, 10.01], [9.101, 3.863, 2.119], [8.781, 9.83, 9.048], [1.412, 3.96, 0.839], [1.492, 5.333, 3.903], [10.734, 1.118, 2.628], [4.493, 7.581, 4.171], [9.035, 8.814, 2.524], [8.204, 5.019, 7.817], [6.31, 0.926, 10.725], [3.861, 0.084, 7.378], [6.841, 2.353, 3.888], [0.492, 3.923, 8.485]]}}, "run_times": ["melt and quench on the learned potential PET-MAD-S 1.6 (with VASP's single points, to correct its pressure), 6 runs (97 to 102 atoms): 10,922 to 19,873 s each on 4 vCPUs (AMD EPYC).", "r²SCAN+rVV10 relaxation in VASP, 6 runs (97 to 102 atoms): 1,378 to 14,028 s each on 16 vCPUs (AMD EPYC).", "r²SCAN response to a field in VASP, 3 runs (97 to 102 atoms): 2,974 to 3,980 s each on 16 vCPUs (AMD EPYC).", "r²SCAN+rVV10 force constants in VASP, 3 runs (97 to 102 atoms): 1,301 to 1,485 s each on 16 vCPUs (AMD EPYC).", "r²SCAN+rVV10 elastic constants in VASP, 5 runs (97 to 102 atoms): 941 to 5,375 s each on 16 vCPUs (AMD EPYC).", "HSE06 levels in VASP, 3 runs (97 to 102 atoms): 363 to 513 s each on 16 vCPUs (AMD EPYC).", "r²SCAN optical spectrum in VASP, 3 runs (97 to 102 atoms): 952 to 1,289 s each on 16 vCPUs (AMD EPYC, Intel Xeon)."]}